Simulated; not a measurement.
{"formula": "Ti3MnAl2", "space_group": "Cmmm", "property": "orbital make-up of the electronic states", "method": {"name": "r²SCAN, with Löwdin's projections of the states", "program": "our DFT code", "known_error": "In our tests on 61 crystals, our DFT code and VASP agreed within 0.05 eV on a centre and 1 point on a share nine times in ten, but another choice of orbitals often changes a share by 10 to 60% of itself, and typically moves a centre by 0.1 eV, or by 0.3 for an early metal's d and 0.7 for a metal's p."}, "notes": ["Our DFT code projects the states on free atoms' orbitals, made orthogonal by Löwdin's method, and our own script averages over energy, so counts and shares are approximate.", "A shell's centre is the mean energy of the middle 80% of its filled states, over all its element's atoms, and its marks are the means around their 10% and 90% points. Its count includes its share of the bonds, so a formally empty shell has one too.", "Energies are from the Fermi level, and states are counted down to −12 eV, or −17 for Ti 3d and Al 3p. A shell may have gaps between its marks, so its centre is a mean and needn't be a level. Weight in a distant band can pull a mark far out, and the centre too.", "Densities of states are of both spins, and are converged to about 5%, except beside narrow peaks and in dips. Those at the Fermi level are averaged over about 0.1 eV, so beside a steep edge they take in its tail.", "The rest of the states lies in shells that aren't named, such as most elements' outer s, or in no orbital, as between the atoms. Most metals' empty p shells aren't projected on, so their neighbours' counts and shares take in part of that weight."], "caution": "The crystal's structure or ground state is in some doubt; see the notes after the results.", "values": {"filled_shells": {"Ti 3d": {"electrons_per_atom": 3.0, "centre_eV": -2.01, "lower_mark_eV": -4.2, "upper_mark_eV": -0.5}, "Mn 3d": {"electrons_per_atom": 6.0, "centre_eV": -1.92, "lower_mark_eV": -3.1, "upper_mark_eV": -1.1}, "Al 3p": {"electrons_per_atom": 2.5, "centre_eV": -3.19, "lower_mark_eV": -6.3, "upper_mark_eV": -1.4}}, "states_at_the_fermi_level_per_eV_per_atom": 0.47, "mean_states_per_eV_per_atom_in_ranges_from_the_fermi_level": {"−1.5 to 0 eV": 0.6, "−0.3 to 0 eV": 0.52, "0 to 0.3 eV": 0.72, "0 to 1.5 eV": 1.36}, "shares_at_the_fermi_level_percent": {"Ti 3d": 78, "Mn 3d": 9, "Al 3p": 5, "the rest": 8}, "states_at_the_fermi_level_per_eV_per_atom_of_its_element": {"Ti 3d": 0.73, "Mn 3d": 0.26, "Al 3p": 0.066}}, "structure": {"cell": {"a": 4.423, "b": 13.212, "c": 6.165}, "sites": [["Ti", "4k", 0, 0, 0.2409], ["Ti", "8n", 0, 0.3268, 0.2309], ["Mn", "4i", 0, 0.1633, 0], ["Al", "2b", 0.5, 0, 0], ["Al", "2c", 0.5, 0, 0.5], ["Al", "4j", 0, 0.1644, 0.5]], "relaxed_in": "r²SCAN", "starting_structure": "a calculated one from the Alexandria database"}, "ground_state": {"method": "r²SCAN", "program": "our DFT code", "energy_above_hull_meV_per_atom": 96, "magnetic_order": "ferrimagnetic"}, "notes_on_the_results": {"notes": ["Within 1.5 eV of the Fermi level the density of states, per eV and atom and averaged over about 0.1 eV, is highest (1.70) at +1.25 eV. Within 1.5 eV of the Fermi level it is lowest (0.30) at −0.45 eV.", "The remaining notes are on the crystal's structure and ground state.", "DFT often gives a metal weak moments that the real one lacks, so this one's may not be real."]}, "run_times": {"this_property": ["Our DFT code, r²SCAN single point with density of states (12 atoms, 486 k-points, 2,816-point k-mesh for the density of states, spin-polarised): 80 s on 16 vCPUs (AMD EPYC)."]}}